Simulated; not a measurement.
{"property": "binding energies and charge levels of a defect pair", "host": "4H-SiC", "formula": "SiC", "space_group": "P6_3mc", "defect": "F on a site of C next to N on a site of C", "symbol": "F_C–N_C", "method": "The defects' values and the gaps are calculated by DFT, and not measured. The main ones are the hybrid HSE06's, with r²SCAN's beside them where those were obtained. The program is the DFT code, a plane-wave PAW code, at 420 eV, with one mean-value k-point in each supercell. In every functional the cell is held at r²SCAN's lattice, and the host's sites and the distances between them are r²SCAN's. At each charge r²SCAN relaxed many starts in the small cell (sites, bonds made or broken, spins and random moves), and the best of those in the main cell. HSE06 then relaxed the best few at the charges that might be stable, with further starts where a carrier might settle on one atom. In the main cell the lowest states' energies add r²SCAN's change from that k-point to a 2×2×2 mesh. Charged cells have Kumagai and Oba's correction (Phys. Rev. B 89, 195205), by our own code, with the static permittivity. Band edges are the perfect crystal's in the same functional, a hybrid's from a coarse mesh plus r²SCAN's change to a fine one, and they aren't shifted to the measured gap. As a check of the size, r²SCAN's lowest structures were relaxed again in the large cell. There is no spin–orbit coupling, dispersion term or vibrational energy. Each run's spin is collinear and fixed. Open shells with no net spin were tried only on dangling bonds in a covalent crystal, or where some moments had turned over by themselves. Holes on separate anions were mostly tried only with parallel spins, so their net spin is undecided.", "known_error": "Against 60 measured levels of pairs, most of them in Si and none a deep one in an oxide, this method's HSE06 missed by 0.09 eV on average and by at most 0.42, so close levels or spins may be in the wrong order, and 14 of the 60 came out metastable or at or beyond a band's edge. Against 18 measured binding energies HSE06 missed by 0.21 eV on average and by at most 0.74, nearly always binding too strongly. Other functionals' values weren't checked against measurements. Levels in wide-gap oxides and nitrides are probably less sure, since they move with the share of exact exchange. The large cell moved about 95% of r²SCAN's levels and bindings by 0.09 eV or less, though it tends to move a layered host's further. Searching 61 defects again, with three times the random moves, found a lower state in HSE06 for 5 of them, by 0.2 to 0.5 eV, and at 7 of 183 stable charges.", "definitions": "The two parts are nearest neighbours of their kinds of site, and an interstitial lies beside its partner or on an atom beside it. A binding energy is the separate parts' energy less the pair's, so it's positive where they attract. At a fixed charge the parts share it in the cheapest way that their counted states allow, which may leave a hole (h⁺) or an electron (e⁻) to the crystal. At a given Fermi level each has its own stable charge, and electrons come and go at that level. A neutral defect is the lowest of its neutral state and its charged ones with their carriers given to the crystal, at the band's edge or self-trapped. Each charge has the lowest sites, shape and spin that were found for it, so a level may join states on unlike sites. Levels are thermodynamic. Stable charges, structures and unlabelled values are HSE06's. A level at or just beyond an edge is of a localised state, and may lie inside the real gap, above all where HSE06's is too narrow. Another functional's values are for the same charges, from its own valence band, and may lie outside its own gap. They're left out where no such state was obtained in it, or its lowest isn't counted. A state isn't counted if a carrier has over 30% of its weight spread on the far half of the atoms, so shallow, hydrogen-like levels are missing, and such a donor or acceptor shows as charged across the gap. Nor is one in which the host breaks down at an extreme charge, by joining its anions with more holes than the parts bring or by further atoms leaving their sites, though most that have a milder charge's shape do count, as do most pairs with v_O at +2. Such states weren't searched in full. A state's energy is its cell's less the perfect cell's, with its electrons exchanged at the valence band's top and no reservoir for its atoms. Its nearest atoms are in Å from its middle. An atom's moment is the spin in its share of the cell, which can be a neighbour's dangling bond's. A small v is a vacancy.", "notes_with_values_in_HSE06_unless_they_name_another_method": ["Some of these results are doubtful; see the notes after them."], "band_gap_eV": {"HSE06": 3.14, "r2SCAN": 2.6}, "binding_energies": {"at_fixed_charge": [{"reaction": "F_C(+3) + N_C(+1) → F_C–N_C(+4)", "binding_eV": {"HSE06": -1.18, "r2SCAN": -1.18, "r2SCAN_in_the_large_cell": -1.15}}, {"reaction": "F_C(+1) + N_C(+1) → F_C–N_C(+2)", "binding_eV": {"HSE06": -0.26, "r2SCAN": -0.26, "r2SCAN_in_the_large_cell": -0.26}}, {"reaction": "F_C(-1) + N_C(+1) → F_C–N_C(0)", "binding_eV": {"HSE06": 1.22, "r2SCAN": 1.15, "r2SCAN_in_the_large_cell": 1.07}}, {"reaction": "F_C(-1) + N_C(+1) + e⁻ → F_C–N_C(-1)", "binding_eV": {"HSE06": 1.34}}], "by_fermi_level_in_HSE06": [{"fermi_level": "the valence band's top", "reaction": "F_C(+3) + N_C(+1) → F_C–N_C(+4)", "binding_eV": {"HSE06": -1.18}}, {"fermi_level": "mid-gap", "reaction": "F_C(+1) + N_C(+1) → F_C–N_C(+2)", "binding_eV": {"HSE06": -0.26}}, {"fermi_level": "the conduction band's bottom", "reaction": "F_C(-1) + N_C(+1) + e⁻ → F_C–N_C(-1)", "binding_eV": {"HSE06": 1.34}}], "between_neutral_defects_in_HSE06": {"binding_eV": {"HSE06": 1.33}, "with_their_carriers_in_the_crystal": ["N_C(+1)"]}}, "stable_charges_in_HSE06": [4, 2, 0, -1], "charge_transition_levels": [{"transition": "(+4/+2)", "above_valence_band_eV": {"HSE06": 0.65, "r2SCAN": 0.26, "r2SCAN_in_the_large_cell": 0.27}, "below_conduction_band_in_HSE06_eV": 2.49}, {"transition": "(+2/0)", "above_valence_band_eV": {"HSE06": 2.21, "r2SCAN": 1.79, "r2SCAN_in_the_large_cell": 1.8}, "below_conduction_band_in_HSE06_eV": 0.93}, {"transition": "(0/-1)", "above_valence_band_eV": {"HSE06": 3.01, "r2SCAN": 2.53, "r2SCAN_in_the_large_cell": 2.53}, "below_conduction_band_in_HSE06_eV": 0.13}], "levels_of_metastable_charges_between": [{"transition": "(+4/+3)", "above_valence_band_eV": {"HSE06": 0.81, "r2SCAN": 0.37}, "below_conduction_band_in_HSE06_eV": 2.33}, {"transition": "(+3/+2)", "above_valence_band_eV": {"HSE06": 0.48, "r2SCAN": 0.14}, "below_conduction_band_in_HSE06_eV": 2.66}, {"transition": "(+2/+1)", "above_valence_band_eV": {"HSE06": 2.47, "r2SCAN": 2.02}, "below_conduction_band_in_HSE06_eV": 0.67}, {"transition": "(+1/0)", "above_valence_band_eV": {"HSE06": 1.94, "r2SCAN": 1.56}, "below_conduction_band_in_HSE06_eV": 1.2}], "parts_alone": {"F_C": {"stable_charges_in_HSE06": [3, 1, 0, -1], "charge_transition_levels": [{"transition": "(+3/+1)", "above_valence_band_eV": {"HSE06": 1.11, "r2SCAN": 0.71, "r2SCAN_in_the_large_cell": 0.71}, "below_conduction_band_in_HSE06_eV": 2.03}, {"transition": "(+1/0)", "above_valence_band_eV": {"HSE06": 2.86, "r2SCAN": 2.4, "r2SCAN_in_the_large_cell": 2.4}, "below_conduction_band_in_HSE06_eV": 0.28}, {"transition": "(0/-1)", "above_valence_band_eV": {"HSE06": 3.02, "r2SCAN": 2.59, "r2SCAN_in_the_large_cell": 2.54}, "below_conduction_band_in_HSE06_eV": 0.12}], "levels_of_metastable_charges_between": [{"transition": "(+3/+2)", "above_valence_band_eV": {"HSE06": 1.21, "r2SCAN": 0.76, "r2SCAN_in_the_large_cell": 0.75}, "below_conduction_band_in_HSE06_eV": 1.93}, {"transition": "(+2/+1)", "above_valence_band_eV": {"HSE06": 1.01, "r2SCAN": 0.67, "r2SCAN_in_the_large_cell": 0.67}, "below_conduction_band_in_HSE06_eV": 2.13}]}, "N_C": {"stable_charges_in_HSE06": [1], "charge_transition_levels": []}}, "states": [{"method": "HSE06, with r²SCAN's change to the finer mesh in its energy", "charge": 4, "stable_for_fermi_levels_eV": [0.0, 0.65], "net_spin_μB": 0, "structure": "One F lies 0.33 Å from a 4-fold site of C, with 1 Si at 1.76 Å. One N lies on a 4-fold site of C, with 4 Si at 1.82 to 1.95 Å. Those two atoms are 2.76 Å apart.", "energy_eV": {"HSE06": -691.345}, "of_which_Kumagai_Oba_correction_eV": 2.52, "nearest_atoms": ["F 1.38 -0.03 0.03", "N -1.38 0.03 -0.03", "Si 0.00 -0.94 0.65", "Si -1.40 1.84 0.61", "Si -1.40 0.05 -1.96", "Si -2.98 -0.87 0.61", "Si 1.70 2.15 0.72", "Si 1.70 0.04 -2.30", "Si 3.56 -1.04 0.73"], "next_state_found": {"method": "HSE06, with r²SCAN's change to the finer mesh in its energy", "higher_by_eV": {"HSE06": 0.03}, "net_spin_μB": 0, "structure": "One F lies 0.34 Å from a 4-fold site of C, with 1 Si at 1.75 Å. One N lies on a 4-fold site of C, with 4 Si at 1.83 to 1.94 Å. Those two atoms are 2.75 Å apart."}}, {"method": "HSE06, with r²SCAN's change to the finer mesh in its energy", "charge": 3, "stable_for_fermi_levels_eV": null, "net_spin_μB": 1, "structure": "One F lies 0.56 Å from a 4-fold site of C, with 1 Si at 1.70 Å. One N lies on a 4-fold site of C, with 4 Si at 1.82 to 1.92 Å. Those two atoms are 2.59 Å apart. Its largest moments, in μB, are 0.28 on Si, 0.12 on F and 0.12 on Si.", "energy_eV": {"HSE06": -690.535}, "of_which_Kumagai_Oba_correction_eV": 1.448}, {"method": "HSE06, with r²SCAN's change to the finer mesh in its energy", "charge": 2, "stable_for_fermi_levels_eV": [0.65, 2.21], "net_spin_μB": 0, "structure": "One F lies 0.85 Å from a 4-fold site of C, with 2 Si at 1.80 Å. One N lies on a 4-fold site of C, with 4 Si at 1.88 to 1.89 Å. Those two atoms are 3.85 Å apart.", "energy_eV": {"HSE06": -690.05}, "of_which_Kumagai_Oba_correction_eV": 0.651, "nearest_atoms": ["F -0.30 1.08 -1.56", "N 0.30 -1.08 1.56", "Si -1.50 1.74 -0.41", "Si 0.19 0.77 -3.27", "Si 0.43 -1.00 -0.31", "Si 1.85 -1.97 2.15", "Si -1.28 -1.96 2.14", "Si 0.29 0.73 2.13", "Si 1.88 1.47 -0.30", "C 0.25 2.56 -3.63", "C -1.31 3.43 -1.05", "C -1.32 -0.17 -3.62"], "next_state_found": {"method": "HSE06, with r²SCAN's change to the finer mesh in its energy", "higher_by_eV": {"HSE06": 0.06}, "net_spin_μB": 0, "structure": "One F lies 0.85 Å from a 4-fold site of C, with 2 Si at 1.78 to 1.82 Å. One N lies on a 4-fold site of C, with 4 Si at 1.87 to 1.91 Å. Those two atoms are 3.82 Å apart."}}, {"method": "HSE06, with r²SCAN's change to the finer mesh in its energy", "charge": 1, "stable_for_fermi_levels_eV": null, "net_spin_μB": 1, "structure": "One F lies 0.93 Å from a 4-fold site of C, with 1 Si at 1.60 Å. One N lies on a 4-fold site of C, with 4 Si at 1.83 to 1.94 Å and 1 F at 2.37 Å. Those two atoms are 2.37 Å apart. Its largest moments, in μB, are 0.38 on Si.", "energy_eV": {"HSE06": -687.584}, "of_which_Kumagai_Oba_correction_eV": 0.179}, {"method": "HSE06, with r²SCAN's change to the finer mesh in its energy", "charge": 0, "stable_for_fermi_levels_eV": [2.21, 3.01], "net_spin_μB": 0, "structure": "One N lies 0.43 Å from a 4-fold site of C, with 3 Si at 1.73 to 1.80 Å and 1 F at 2.25 Å. One F lies between the sites, with 2 Si at 1.62 to 1.99 Å. A 4-fold site of C is empty, 3.47 Å from the N and 1.45 Å from the F. Those two atoms are 2.25 Å apart. Of the host's other atoms, these have drawn together: Si–Si from 3.08 to 2.40 Å.", "energy_eV": {"HSE06": -685.639}, "of_which_Kumagai_Oba_correction_eV": 0, "nearest_atoms": ["N 0.71 -0.67 1.62", "F 0.13 0.40 -0.28", "Si 0.71 -0.57 -1.45", "Si 0.70 -2.38 1.89", "Si 2.20 0.23 1.88", "Si -0.81 0.24 1.90", "Si -2.42 -0.44 -0.69", "Si -1.00 1.99 -0.64", "Si -0.68 0.17 -3.26", "C -0.88 2.03 1.24", "C 2.34 0.28 -1.47"], "next_state_found": {"method": "HSE06, with r²SCAN's change to the finer mesh in its energy", "higher_by_eV": {"HSE06": 0.04}, "net_spin_μB": 0, "structure": "One F lies 0.86 Å from a 4-fold site of C, with 1 Si at 1.59 Å. One N lies on a 4-fold site of C, with 3 Si at 1.78 Å. Those two atoms are 3.66 Å apart. Of the host's other atoms, these have drawn together: Si–Si from 3.08 to 2.42 Å and Si–Si from 3.08 to 2.57 Å."}}, {"method": "HSE06, with r²SCAN's change to the finer mesh in its energy", "charge": -1, "stable_for_fermi_levels_eV": [3.01, 3.14], "net_spin_μB": 1, "structure": "One N lies 0.43 Å from a 4-fold site of C, with 3 Si at 1.73 to 1.80 Å and 1 F at 2.24 Å. One F lies between the sites, with 2 Si at 1.62 to 2.01 Å. A 4-fold site of C is empty, 3.47 Å from the N and 1.51 Å from the F. Those two atoms are 2.24 Å apart. Of the host's other atoms, these have drawn together: Si–Si from 3.08 to 2.35 Å. Its largest moments, in μB, are 0.24 on Si, 0.17 on Si and 0.10 on Si.", "energy_eV": {"HSE06": -682.627}, "of_which_Kumagai_Oba_correction_eV": 0.154, "nearest_atoms": ["N 0.70 -0.69 1.60", "F 0.17 0.43 -0.26", "Si 0.67 -0.57 -1.43", "Si 0.68 -2.40 1.88", "Si 2.18 0.22 1.86", "Si -0.73 0.22 -3.14", "Si -0.83 0.23 1.86", "Si -2.40 -0.57 -0.77", "Si -0.95 2.02 -0.77", "C -0.90 2.03 1.18", "C 2.32 0.27 -1.47", "Si 2.20 2.01 -0.74"], "next_state_found": {"method": "HSE06, with r²SCAN's change to the finer mesh in its energy", "higher_by_eV": {"HSE06": 0.29}, "net_spin_μB": 1, "structure": "One F lies 0.90 Å from a 4-fold site of C, with 1 Si at 1.64 Å. One N lies on a 4-fold site of C, with 3 Si at 1.78 to 1.79 Å. Those two atoms are 3.60 Å apart. Of the host's other atoms, these have drawn together: Si–Si from 3.08 to 2.40 Å and Si–Si from 3.08 to 2.55 Å. Its largest moments, in μB, are 0.26 on Si."}}, {"method": "HSE06, with r²SCAN's change to the finer mesh in its energy", "charge": -2, "stable_for_fermi_levels_eV": null, "net_spin_μB": 0, "structure": "One N lies 0.43 Å from a 4-fold site of C, with 3 Si at 1.73 to 1.81 Å and 1 F at 2.22 Å. One F lies between the sites, with 2 Si at 1.63 to 2.02 Å. A 4-fold site of C is empty, 3.47 Å from the N and 1.57 Å from the F. Those two atoms are 2.22 Å apart. Of the host's other atoms, these have drawn together: Si–Si from 3.08 to 2.31 Å.", "energy_eV": {"HSE06": -679.36}, "of_which_Kumagai_Oba_correction_eV": 0.607}], "search": {"charges_tried": [-4, -3, -2, -1, 0, 1, 2, 3, 4, 5, 6], "r2SCAN_relaxations_in_the_small_cell": 661, "r2SCAN_relaxations_in_the_main_cell": 74, "HSE06_relaxations": 41}, "host_crystal": {"lattice": "relaxed in r²SCAN", "primitive_cell_Å": ["3.0775 0.0000 0.0000", "-1.5388 2.6652 0.0000", "0.0000 0.0000 10.0765"], "atoms_Å": ["Si 0.0000 0.0000 10.0762", "Si 0.0000 0.0000 5.0380", "Si 0.0000 1.7768 2.5194", "Si 1.5388 0.8884 7.5577", "C 0.0000 0.0000 1.8885", "C 0.0000 0.0000 6.9268", "C 0.0000 1.7768 4.4143", "C 1.5388 0.8884 9.4526"], "static_permittivity_in_r2SCAN_xx_yy_zz": [9.7, 9.7, 10.4], "supercells": {"small": {"atoms": 96, "nearest_image_Å": 10.7}, "main": {"atoms": 160, "nearest_image_Å": 12.3, "matrix": [[0, 4, 0], [2, -1, -1], [-5, -2, 0]], "k_point": [0.188, 0.145, 0.25]}, "large": {"atoms": 320, "nearest_image_Å": 15.9}}}, "notes_on_the_results": {"notes_with_values_in_HSE06_unless_they_name_another_method": ["F_C–N_C(+4) has a charge correction of 2.5 eV, so its energy is less sure."]}, "run_times": ["search of many r²SCAN relaxations, four at a time, in the small cell, 16 runs (96 atoms): 525 to 1,558 s each on 16 vCPUs (AMD EPYC).", "r²SCAN relaxation, in the main cell, 75 runs: 28 to 205 s each on 8 vCPUs (AMD EPYC, Intel Xeon).", "HSE06 band edges, in the primitive cell (8 atoms): 8 s on 32 vCPUs (AMD EPYC).", "r²SCAN band edges, in the primitive cell, 2 runs (8 atoms): 6 to 10 s each on 32 vCPUs (AMD EPYC).", "HSE06 relaxation, in the main cell, 42 runs: 5 to 15 s each on one H100.", "r²SCAN single point, in the main cell on 2×2×2 k-points, 43 runs: 30 to 93 s each on 16 vCPUs (AMD EPYC, Intel Xeon).", "r²SCAN single point, in the main cell, 19 runs: 13 to 64 s each on 8 vCPUs (AMD EPYC, Intel Xeon).", "r²SCAN relaxation, in the large cell: 31 s on 32 vCPUs (AMD EPYC).", "r²SCAN relaxation, in the large cell, 5 runs: 5 to 7 s each on one H100."]}